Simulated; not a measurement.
{"formula": "Ti4AuC3", "space_group": "P6_3/mmc", "property": "optical response and colour of a metal", "method": {"name": "r²SCAN", "program": "dft", "known_error": "In our tests on 21 metals, its reflectance near 633 nm missed the measured one by 4 percentage points in the median, but by 19 to 28 in copper, TiN and AuAl₂, and in an earlier test by 38 in VN."}, "notes": ["The spectrum is that of independent particles, without local fields or spin–orbit coupling. The free electrons' damping isn't calculated, but taken as 0.1 eV. The transitions between bands are smeared by 0.1 eV, and their lifetimes, which would smooth peaks and dips, are left out.", "A reflectance is a flat surface's at normal incidence, and the colour is that of its mirror reflection in daylight. They and ε are means over polarisations. The film is free-standing and has that mean ε, and the sunlight is AM1.5G. The sphere is far smaller than the wavelength, and a value for a range is a mean over photon energy. The dip is the lowest clear local minimum from 390 to 750 nm, and its place is only rough.", "The lowest plasmon is taken as the first energy at which ε₁ rises through zero with an ε₂ under 2, or under 5 if that zero is sharp. The strongest peak of energy loss can lie far higher. Over 8 eV ε₁ often grazes zero, so the plasmon can be many eV wide, and another zero could have counted. Its energy hasn't been tested against measurement."], "values": {"unscreened_plasma_energy_of_free_electrons_eV": 3.08, "polarisation_of_plasmon_and_onset": "none, as they are those of the mean ε", "lowest_plasmon_eV": 11.84, "interband_onset_eV": null, "reflectance_percent": {"450 nm": 47, "550 nm": 45, "633 nm": 53, "650 nm": 53}, "permittivity_at_633_nm": {"ε1": -0.89, "ε2": 18}, "dip_in_reflectance": {"wavelength_nm": 510, "reflectance_percent": 41}, "interband_ε2": {"0.5 eV": 46, "0.75 eV": 53, "1 eV": 52, "1.25 eV": 32, "1.5 eV": 24, "2 eV": 18, "3 eV": 14, "5 eV": 10}, "plasmonic_quality_−ε1/ε2_at_633_nm": 0.05, "colour_CIELAB": {"L*": 74, "a*": 8, "b*": 0, "C*": 8}, "sunlight_absorbed_by_an_opaque_piece_percent": 45, "daylight_through_a_10_nm_film_percent": 31, "width_of_hyperbolic_range_eV": 0.0, "absorption_of_a_small_sphere_in_water_um2_per_um3": {"400 to 700 nm": 15, "700 to 1350 nm": 5.1}, "mean_interband_ε2_from_800_to_2500_nm": 43}, "structure": {"cell": {"a": 3.077, "c": 23.481}, "sites": [["Ti", "4e", 0, 0, 0.1541], ["Ti", "4f", "1/3", "2/3", 0.0512], ["Au", "2c", "1/3", "2/3", 0.25], ["C", "2a", 0, 0, 0], ["C", "4f", "1/3", "2/3", 0.6086]], "relaxed_in": "r²SCAN", "starting_structure": "a calculated one from the Open Quantum Materials Database"}, "ground_state": {"method": "r²SCAN", "program": "dft", "energy_above_hull_meV_per_atom": 4, "magnetic_order": "none"}, "notes_on_the_results": {"notes": ["The free electrons' plasma energy is 3.08 eV (3.0 across c and 3.2 along c). The mean ε₁ first rises through zero at 0.37 eV, but with an ε₂ of 56 that is too damped to count as a plasmon. The lowest zero that is sharp, or has little loss, is the plasmon at 11.84 eV.", "Up to 8 eV, the mean ε₂ of the transitions between bands has local peaks of 54 at 0.8 eV, 16 at 2.7 eV and 12 at 5.4 eV. It is already over 1 at 0.3 eV, the lowest energy that is looked at, so no onset is given. A clear window, in which it stays under 1 just above the plasmon, is looked for only where the plasmon lies under 5 eV.", "At 633 nm, depending on the polarisation, it reflects 54% across c and 51% along c, a contrast of 4 points by the unrounded values.", "Between 0.5 and 5 eV, a small sphere of it in water absorbs with its most prominent peak at 2.29 eV, where its cross-section for each volume is 17 μm² per μm³ and ε is 0.69 + 13i for the polarisation that absorbs most. By 5 eV that cross-section has risen further, to 45. The sphere's plasmon needs ε₁ near −3.5 and a small ε₂.", "From 3.63 eV to 4.50 eV, ε₁ is negative for one polarisation and positive for another, and that is the widest of several such stretches. But to count as hyperbolic it has to be larger in size than ε₂ in both, and no such range is 0.05 eV wide. Within that stretch it comes nearest at 4.00 eV, where ε is −1.7 + 12i across c and 2.0 + 12i along c."]}, "run_times": {"this_property": ["r²SCAN single point with independent-particle optics (16 atoms, 392 k-points, 182 bands, k·p interpolation between the k-points): 2.4 min on 4 vCPUs (AMD EPYC)."]}}